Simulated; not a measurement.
{"formula": "PuTe3", "space_group": "Cmcm", "property": "magnetic ground state among collinear orders", "method": {"name": "r²SCAN+rVV10", "program": "dft", "known_error": "On compounds of Ce, Yb and the actinides in our tests, it told rightly whether a magnet has a net moment or is an antiferromagnet in 29 of 41, and gave moments to 30 of 43 that have no magnetic order."}, "notes": ["The moments are spins alone, and a site's is that within a sphere whose radius is about 0.4 of its atom's shortest bond.", "A label such as Te1 counts that element's sites, in the structure's order.", "The values with spin–orbit coupling rest on a further run, with no atom moved and the spins started along c. All the others leave it out.", "The polarisation is averaged over about 0.1 eV.", "A partly filled 5f shell has several states in r²SCAN, and a calculation can end in one that is up to 0.1 eV per atom above the lowest, with another gap and another ranking of the magnetic orders. In our tests, r²SCAN's volumes for metals with moments on plutonium ran from 6% too small to 10% too large.", "The moments on plutonium are the spins alone, without the orbital moment, which opposes the spin and is usually as large or larger. The real moments on plutonium, and their order, may be quite different, and in many such metals they vanish. With five 5f electrons plutonium's real moment is about 1 μB at most, and with six it is zero, so a larger spin here doesn't mean a larger real moment.", "DFT can miss strong correlation in the 5f bands of plutonium, so the real states at the Fermi level may be quite different.", "r²SCAN+rVV10 can give a metal moments that are too large, or that the real one lacks, and can choose the wrong order."], "caution": "Some of these results are doubtful; see the notes after them.", "structure": {"cell": {"a": 4.348, "b": 25.635, "c": 4.375}, "sites": [["Pu", "4c", 0, 0.17, 0.25], ["Te", "4c", 0, 0.297, 0.25], ["Te", "4c", 0, 0.5726, 0.25], ["Te", "4c", 0, 0.9278, 0.25]], "relaxed_in": "r²SCAN+rVV10", "starting_structure": "a calculated one from the Materials Project"}, "values": {"magnetic_order": "ferromagnetic", "kind_of_order_is_decided_in_this_method": false, "net_moment_μB_per_formula_unit": 4.83, "magnetisation_T": 0.46, "site_moments_μB": {"Pu": 4.93, "Te1": -0.14, "Te2": -0.07, "Te3": -0.07}, "spin_polarisation_at_fermi_level_percent": 54, "with_spin_orbit": {"sizes_of_spin_moments_μB": {"Pu": 4.73}, "net_spin_moment_μB_per_formula_unit": 4.79}, "without_it_on_the_same_k_points": {"sizes_of_spin_moments_μB": {"Pu": 4.94}, "net_spin_moment_μB_per_formula_unit": 4.91}, "list_of_orders": [{"order": "spins opposed in none of the Pu–Pu pairs at 4.36 Å, none at 6.17 Å and all at 9.02 Å", "energy_meV_per_magnetic_atom": -1.5}, {"order": "parallel spins", "energy_meV_per_magnetic_atom": 0}, {"order": "spins opposed in 1/4 of the Pu–Pu pairs at 4.36 Å, half at 6.17 Å and 3/4 at 9.02 Å", "energy_meV_per_magnetic_atom": 49}, {"order": "spins opposed in half of the Pu–Pu pairs at 4.36 Å, all at 6.17 Å and half at 9.02 Å", "energy_meV_per_magnetic_atom": 61}]}, "ground_state": {"method": "r²SCAN+rVV10", "program": "dft", "energy_above_hull_meV_per_atom": 0}, "notes_on_the_results": {"notes": ["By their coarse meshes of k-points, the list's energies can be several meV off.", "The magnetic order is undecided, since the lowest states are too close to rank with confidence. One of them has opposed spins and no net moment, and the values are for another. The pairs that Te bridges at over 140° are Pu–Te–Pu at 6.17 Å (149°).", "This is the lowest state found from nine collinear starts. The list's distances and energies, per Pu, are from rougher runs with fewer k-points, on the structure relaxed from parallel spins. With the two compared states relaxed and with the full k-points, the best other state lies 0.7 meV per Pu higher. The list leaves out further states, from +65 up.", "Spin–orbit coupling takes the ground state's density of states at the Fermi level from 0.40 to 0.65 per eV per atom. So large a change may come from a sharp peak, and is then unreliable."]}}